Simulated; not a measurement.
{"compound": "Cd2(C7H12NS2)4", "formula": "C28H48Cd2N4S8", "g_per_mol": 922.0, "ligands_with_charges_guessed_from_their_bond_lengths": {"C7H12NS2": "CC1CCN(C(=S)[S-])CC1, bound 2 by 2 S, 2 by 2 S to 2 metal atoms"}, "crystal": "The start is a measured structure (at 293 K, THIRUMARAN et al., 2012, doi:10.2116/xraystruct.28.21; COD 1551698). As it's used here, it's in P-1 and is made of molecules, with 1 C28H48Cd2N4S8 in a primitive cell.", "method": "Plane-wave PAW DFT in VASP 6.6.1, at 520 eV, without spin–orbit coupling. rev-vdW-DF2 relaxed the crystal, with its cell and in its starting symmetry unless a mode at Γ proved clearly unstable, and the free molecule. r²SCAN-D4, r²SCAN+rVV10 and, in all but the dearest crystals, PBE0-D4 are single points on those structures. The compound is taken to stay this crystal and to evaporate whole: melting, other crystal forms, the loss of a ligand and decomposition weren't calculated, so a value doesn't show that it can be sublimed. Each molecule is in a cube that keeps it over 9 Å from its images, with a dipole correction. The crystal's k-mesh is 2×2×2 for its energies, in a primitive cell of 8.2×11.4×11.3 Å. PBE0's exact exchange is cut off at 7 Å in both phases. No other size of molecule was tried in the vapour. Every method shares rev-vdW-DF2's harmonic vibrations. The crystal has no thermal expansion or disorder, which overstates the entropy of sublimation and the pressure. The gas is ideal, with one conformer and any mirror image. Above its melting point the real pressure is the liquid's, which is lower. The vibrations come from finite differences, of 0.007 Å in the gas and 0.007 Å in the crystal, in a cell of 180 atoms at one k-point, with Phonopy and no dipole–dipole correction. Imaginary modes count as real, and none as under 8 cm⁻¹. By our own approximation, each group that can turn has a weak further spring, so that its entropy tends to a free rotor's and doesn't grow without limit.", "known_errors": ["In a check against measurements, rev-vdW-DF2 met our marks for enthalpies and temperatures, but missed our mark for changes between like compounds. They're mostly halides, carbonyls, cyclopentadienyls and β-diketonates, with no amide or alkoxide. Some vibrations, single points and gases' shapes were redone after its first scores.", "On 69 measured crystals the enthalpy's mean error was 13% in rev-vdW-DF2, 13% in r²SCAN-D4, 19% in r²SCAN+rVV10 and 11% in PBE0-D4, with biases of +8%, +3%, +17% and +3%. Part of that is the measurements', as two of one compound differ by 13% on average, in the 39 that have several. In rev-vdW-DF2 the change between 92 like pairs was off by 14 kJ/mol (81% of its mean size), with the right sign in 40 of the 53 changes of 10 kJ/mol or more.", "On 29, the kelvins at which a measured pressure is reached were off by 8%, 12%, 8% and 12%, in that order of methods, and the pressures by a mean 1.0, 1.6, 1.0 and 1.7 powers of ten. For the 16 metal-organics, hypothetical packings included, log10 of the calculated pressure over the measured one averaged +1.2, +1.9, +0.1 and +2.4, and 9 M(acac)3's entropies of sublimation were 12 to 20% too high, which r²SCAN+rVV10's high enthalpies offset.", "Hypothetical packings were off by 24% in 25 enthalpies and 15% in 6 temperatures, in rev-vdW-DF2. The worst temperature, ZrBr4's, was off by -44%.", "A second DFT program, our DFT code, repeated 44 early crystals' static energies on the same structures. It differed by a mean 1.5% in r²SCAN+rVV10, but was always lower in rev-vdW-DF2: by 4 to 7% for compounds with carbon, and by up to 18% for halides.", "In small crystals, 680 eV (six tested) or finer grids (five) moved the static energies by 0.6% at most. Another 3 Å on the least vacuum and the mesh's least repeat (eleven) moved them by up to 0.3%, or 2% in SbI3. A larger cell for the vibrations moved six crystals' entropies by up to 1.6%, and their lowest optical modes by up to 7%, but in 39 whose first cell had forces of over 0.04 eV/Å it moved the entropy by up to 6%, and in 17 of those a low mode by 10 to 58%. ", "For a random 30 early molecules of over 35 atoms, a longer search of the gas's shapes, from another seed, gained at most 0.6 kJ/mol (0.3% of the static energy). "], "spin": {"net_unpaired_electrons": "0", "about": "No other spin of the crystal's own molecule was calculated. The monomer's spin was chosen separately."}, "sublimation": [{"change": "Cd2(C7H12NS2)4, crystal → Cd2(C7H12NS2)4, gas", "static_energy_kJ_per_mol": {"rev-vdW-DF2": 283.9, "r²SCAN-D4": 248.4, "r²SCAN+rVV10": 284.4, "PBE0-D4": 252.2, "range": "36.0 kJ/mol, 13% of their mean size"}, "enthalpy_at_298_K_kJ_per_mol": {"rev-vdW-DF2": 280.2, "r²SCAN-D4": 244.7, "r²SCAN+rVV10": 280.8, "PBE0-D4": 248.5, "range": "36.1 kJ/mol, 14% of their mean size"}, "entropy_at_298_K_and_1_bar_J_per_mol_K": 331, "zero_point_change_kJ_per_mol": -3.6}, {"change": "1/2 Cd2(C7H12NS2)4, crystal → CdC14H24N2S4 (the monomer), gas", "static_energy_kJ_per_mol": {"rev-vdW-DF2": 188.3, "r²SCAN-D4": 172.5, "r²SCAN+rVV10": 192.1, "PBE0-D4": 177.1, "range": "19.6 kJ/mol, 11% of their mean size"}, "enthalpy_at_298_K_kJ_per_mol": {"rev-vdW-DF2": 184.7, "r²SCAN-D4": 169.0, "r²SCAN+rVV10": 188.5, "PBE0-D4": 173.5, "range": "19.5 kJ/mol, 11% of their mean size"}, "entropy_at_298_K_and_1_bar_J_per_mol_K": 271, "zero_point_change_kJ_per_mol": -2.2}], "vapour_pressure_over_the_crystal": {"°C": [25, 250, 300, 350], "log10_Pa": {"r²SCAN-D4": [-10.4, 3.6, 4.8], "r²SCAN+rVV10": [-13.9, 0.2, 1.8, 3.2], "PBE0-D4": [-11.2, 1.7, 3.2, 4.4]}, "K_at_which_it_is_133_Pa_(1_Torr)": {"rev-vdW-DF2": 571, "r²SCAN-D4": 521, "r²SCAN+rVV10": 583, "PBE0-D4": 536, "range": "62 K, 11% of their mean size"}, "share_of_the_molecules_there": {"Cd2(C7H12NS2)4": {"rev-vdW-DF2": 2.4e-06, "r²SCAN-D4": 3.4e-05, "r²SCAN+rVV10": 7.3e-06, "PBE0-D4": 6.3e-05}, "CdC14H24N2S4 (the monomer)": {"rev-vdW-DF2": 1.0, "r²SCAN-D4": 1.0, "r²SCAN+rVV10": 1.0, "PBE0-D4": 1.0}}}, "parts_of_the_first_static_energy_kJ_per_mol": {"parting_the_rigid_molecules_in_rev-vdW-DF2": 308.7, "their_relaxing_in_the_gas_in_rev-vdW-DF2": -24.9, "the_D4_term_of_r²SCAN-D4": 160.1, "the_D4_term_of_PBE0-D4": 263.8}, "in_rev-vdW-DF2": {"mean_bonds_Å": {"measured": {"Cd–S": 2.623}, "relaxed_crystal": {"Cd–S": 2.656}, "gas": {"Cd–S": 2.654}}, "crystal": {"density_g_per_cm3": 1.68, "short_contacts_between_molecules_Å": {"S···H": 2.67, "C···H": 2.75, "H···H": 2.25, "Cd···C": 4.18}, "lowest_optical_modes_at_Γ_cm-1": "15 25 34 40 45 45 50 53 54 60 64 67", "space_group": "P-1", "hall_symbol": "-P 1", "cell_Å_and_degrees": [8.229, 11.296, 11.431, 112.705, 106.179, 96.605], "fractional_sites": "Cd 0.4979 0.3568 0.8570; S 0.4036 0.4163 0.6498; S 0.4062 0.1447 0.6281; S 0.7622 0.3536 0.0467; S 0.7309 0.6047 0.0209; N 0.3310 0.2021 0.4151; N 0.0007 0.5866 0.2028; C 0.3761 0.2500 0.5509; C 0.8476 0.5205 0.1021; C 0.2803 0.0570 0.9876; C 0.1729 0.8078 0.6360; C 0.2685 0.0583 0.3264; C 0.2968 0.2895 0.3479; C 0.0746 0.7304 0.2588; C 0.1033 0.5267 0.2818; C 0.3081 0.0174 0.1957; C 0.3373 0.2452 0.2176; C 0.0746 0.7988 0.4030; C 0.1093 0.5917 0.4284; C 0.2465 0.0999 0.1209; C 0.1792 0.7428 0.4935; H 0.2222 0.1101 0.9302; H 0.4221 0.0788 0.0067; H 0.2254 0.9495 0.9235; H 0.0359 0.7933 0.6314; H 0.2315 0.9156 0.6845; H 0.2416 0.7653 0.7016; H 0.3295 0.0072 0.3847; H 0.1251 0.0301 0.3018; H 0.1574 0.2913 0.3254; H 0.3754 0.3905 0.4201; H 0.2100 0.7445 0.2591; H 0.9987 0.7677 0.1914; H 0.2366 0.5431 0.2783; H 0.0437 0.4197 0.2326; H 0.4505 0.0286 0.2188; H 0.2438 0.9109 0.1318; H 0.4802 0.2604 0.2416; H 0.2960 0.3104 0.1702; H 0.1303 0.9064 0.4452; H 0.9379 0.7844 0.3999; H 0.1916 0.5487 0.4872; H 0.9755 0.5675 0.4291; H 0.1036 0.0872 0.0986; H 0.3170 0.7652 0.4998"}, "gas": {"Cd2(C7H12NS2)4": {"search": "The learned potential OrbMol-v2 relaxed 32 shaken starts, with any groups turned, and no other isomer tried. DFT relaxed the shape that it has in the crystal's start, and the potential's lowest. The second ended lower, by 0.6 kJ/mol.", "ligand_atoms_at_bonding_distance": "Cd has 5 S (×2)", "dipole_D": 1.22, "symmetry_within_0.3_Å": {"symmetry_number": 1, "is_chiral": true}, "lowest_modes_cm-1": "7 11 20 21 24 28 29 30 35 38 39 43", "structure_Å": "Cd 1.899 0.728 0.143; Cd -1.304 -1.184 -0.317; S 2.929 0.686 2.522; S 3.209 2.975 0.614; S -1.793 -0.810 -2.869; S -3.060 -2.916 -1.164; S 2.221 -0.209 -2.222; S -1.572 -0.664 2.233; S 1.196 -2.010 -0.060; S -0.655 1.421 0.301; N 4.179 2.977 3.104; N -3.613 -2.558 -3.755; N 1.647 -2.789 -2.588; N -0.529 1.682 2.971; C 3.505 2.277 2.160; C -2.892 -2.127 -2.692; C 1.682 -1.764 -1.721; C -0.882 0.880 1.953; C 2.811 5.612 6.212; C -7.551 -1.369 -5.017; C -0.979 -4.809 -5.354; C -1.886 4.701 5.754; C 4.378 2.497 4.475; C 4.546 4.386 2.947; C -4.656 -3.584 -3.651; C -3.684 -1.821 -5.022; C 1.244 -4.156 -2.230; C 1.972 -2.650 -4.014; C -0.631 1.280 4.379; C 0.034 3.028 2.806; C 3.502 3.301 5.439; C 3.666 5.249 3.856; C -6.037 -2.928 -3.716; C -5.034 -1.109 -5.128; C 0.030 -4.592 -3.049; C 0.762 -3.037 -4.867; C -1.508 2.267 5.150; C -0.822 4.057 3.545; C 3.760 4.810 5.324; C -6.205 -2.091 -4.991; C 0.274 -4.457 -4.556; C -0.987 3.704 5.027; H 1.764 5.463 5.897; H 2.891 5.304 7.267; H 3.026 6.691 6.156; H -7.676 -0.789 -5.945; H -8.388 -2.081 -4.946; H -7.632 -0.669 -4.169; H -1.806 -4.133 -5.079; H -1.306 -5.841 -5.150; H -0.807 -4.715 -6.438; H -2.898 4.703 5.315; H -1.982 4.450 6.821; H -1.487 5.726 5.681; H 4.148 1.426 4.512; H 5.446 2.635 4.726; H 5.610 4.493 3.231; H 4.438 4.664 1.893; H -4.512 -4.141 -2.718; H -4.522 -4.280 -4.501; H -3.572 -2.553 -5.843; H -2.846 -1.115 -5.067; H 2.107 -4.816 -2.444; H 1.039 -4.189 -1.155; H 2.827 -3.320 -4.229; H 2.286 -1.618 -4.204; H 0.397 1.270 4.789; H -1.029 0.260 4.424; H 1.058 3.006 3.223; H 0.113 3.252 1.737; H 2.441 3.089 5.212; H 3.685 2.959 6.473; H 2.618 5.168 3.509; H 3.960 6.308 3.754; H -6.161 -2.283 -2.826; H -6.815 -3.708 -3.663; H -5.093 -0.345 -4.330; H -5.091 -0.576 -6.093; H -0.215 -5.636 -2.790; H -0.838 -3.976 -2.752; H 1.036 -2.947 -5.933; H -0.051 -2.315 -4.668; H -1.545 1.960 6.209; H -2.541 2.213 4.759; H -0.353 5.050 3.434; H -1.817 4.113 3.065; H 4.800 4.997 5.662; H -6.162 -2.786 -5.855; H 1.083 -5.163 -4.836; H 0.019 3.733 5.494"}, "CdC14H24N2S4 (the monomer)": {"search": "The learned potential OrbMol-v2 relaxed 32 shaken starts, with its groups turned and its ligands swung about the metal. DFT relaxed the shape that it has in the crystal's start, and the potential's lowest. They ended within 0.3 kJ/mol.", "net_unpaired_electrons": 0, "ligand_atoms_at_bonding_distance": "Cd has 4 S", "dipole_D": 0.95, "symmetry_within_0.3_Å": {"symmetry_number": 2, "is_chiral": true}, "lowest_modes_cm-1": "10 11 22 30 30 58 64 74 74 112 112 118", "structure_Å": "Cd 0.245 -0.075 0.273; S -0.475 2.378 0.111; S -0.517 0.697 2.591; S 2.364 -1.260 -0.537; S -0.450 -2.097 -1.139; N -1.262 3.262 2.508; N 1.719 -3.402 -2.000; C -0.795 2.212 1.803; C 1.255 -2.352 -1.292; C -5.227 4.681 3.399; C 2.759 -3.928 -6.143; C -1.674 3.171 3.912; C -1.638 4.540 1.894; C 0.852 -4.300 -2.769; C 3.141 -3.619 -2.280; C -3.196 3.298 4.014; C -3.159 4.706 1.936; C 1.064 -4.067 -4.266; C 3.421 -3.366 -3.763; C -3.702 4.593 3.366; C 2.536 -4.237 -4.664; H -5.583 5.623 2.954; H -5.675 3.850 2.829; H -5.609 4.626 4.430; H 3.812 -4.078 -6.428; H 2.496 -2.881 -6.364; H 2.139 -4.573 -6.784; H -1.315 2.223 4.326; H -1.184 3.999 4.458; H -1.149 5.345 2.472; H -1.254 4.567 0.868; H 1.124 -5.338 -2.501; H -0.189 -4.127 -2.473; H 3.377 -4.667 -2.019; H 3.734 -2.960 -1.636; H -3.656 2.427 3.511; H -3.494 3.256 5.075; H -3.617 3.924 1.302; H -3.431 5.681 1.498; H 0.428 -4.765 -4.837; H 0.728 -3.043 -4.515; H 4.487 -3.559 -3.970; H 3.234 -2.298 -3.980; H -3.289 5.442 3.949; H 2.811 -5.296 -4.481"}}}, "doubts": ["Some of these results are doubtful; see the notes after them."], "notes_on_the_results": {"doubts": ["Free CdC14H24N2S4 (the monomer) has 2 modes under 15 cm⁻¹ in size. Unless it's only a group's turning, such a mode swings too far in the harmonic model, and each may overstate the pressure two to four times."]}, "run_times": ["r²SCAN single point on a molecule, to choose its spin, in VASP (90 atoms): 269 s on 32 vCPUs (AMD EPYC).", "rev-vdW-DF2 relaxation of a crystal and its cell in VASP (90 atoms): 955 s on 16 vCPUs (Intel Xeon).", "rev-vdW-DF2 force constants of a crystal by finite differences in VASP, 5 runs (180 atoms): 4,023 to 4,855 s each on 16 vCPUs (AMD EPYC, Intel Xeon).", "phonons and free energies from the force constants, in Phonopy (90 atoms): 3 s on 4 vCPUs (Intel Xeon).", "single points on a crystal, up to r²SCAN+rVV10, in VASP (90 atoms): 516 s on 16 vCPUs (Intel Xeon).", "single points on a crystal, up to PBE0, in VASP (90 atoms): 3,858 s on 16 vCPUs (AMD EPYC).", "rev-vdW-DF2 single point on a molecule in its crystal's shape, in VASP (90 atoms): 341 s on 32 vCPUs (AMD EPYC).", "a search of a molecule's shapes, with the learned potential OrbMol-v2, 4 runs (45 to 90 atoms): 93 to 291 s each on 8 vCPUs (AMD EPYC, Intel Xeon).", "rev-vdW-DF2 relaxation of a molecule in VASP, 2 runs (90 atoms): 1,470 to 3,943 s each on 32 vCPUs (AMD EPYC, Intel Xeon).", "rev-vdW-DF2 force constants of a molecule by finite differences in VASP, 27 runs (90 atoms): 2,004 to 5,911 s each on 32 vCPUs (AMD EPYC, Intel Xeon).", "single points on a molecule, up to r²SCAN+rVV10, in VASP (90 atoms): 1,023 s on 32 vCPUs (AMD EPYC).", "single points on a molecule, up to PBE0, in VASP (90 atoms): 2,694 s on 32 vCPUs (Intel Xeon).", "r²SCAN single point on a molecule, to choose its spin, in VASP (45 atoms): 71 s on 16 vCPUs (AMD EPYC).", "rev-vdW-DF2 relaxation of a molecule in VASP, 2 runs (45 atoms): 718 to 1,669 s each on 16 vCPUs (AMD EPYC, Intel Xeon).", "rev-vdW-DF2 force constants of a molecule by finite differences in VASP, 4 runs (45 atoms): 1,717 to 2,149 s each on 16 vCPUs (AMD EPYC, Intel Xeon).", "single points on a molecule, up to r²SCAN+rVV10, in VASP (45 atoms): 419 s on 16 vCPUs (AMD EPYC).", "single points on a molecule, up to PBE0, in VASP (45 atoms): 472 s on 16 vCPUs (AMD EPYC)."]}